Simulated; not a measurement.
{"formula": "Ba5As4", "space_group": "Cmce", "property": "surface energy and band edges", "of": {"face": "(0 0 1)", "termination": "2 Ba, with As at 0.52 Å beneath it as cut"}, "method": {"name": "r²SCAN+rVV10 on a slab, with HSE06 for the band edges that are marked so", "program": "dft", "known_error": "In our tests on ten faces, ionisation energies were on average 0.4 eV off in HSE06 and 0.8 in r²SCAN, and up to 1.1 and 1.7 too low (MgO), and seven faces' affinities 0.3 and 0.4 eV off on average, and up to 0.9 and 1.2; the surface energy is untested."}, "notes": ["The cut breaks 13.9 Ba–As (3.35 to 3.72 Å) bonds per nm², for the two new faces together.", "The slab is bare and stoichiometric. A learned potential (PET-OMat) chose its cut and starting positions, from which r²SCAN+rVV10 relaxed it, with its middle held. A reconstruction may have been missed."], "caution": "The crystal's structure or ground state is in some doubt; see the notes after the results.", "values": {"surface_energy_J_per_m2": 0.55, "ionisation_energy_eV": 2.08, "electron_affinity_eV": 1.28, "ionisation_energy_hse06_eV": 2.17, "electron_affinity_hse06_eV": 1.02, "gap_at_face_eV": 0.8, "tensile_surface_stress_averaged_over_directions_N_per_m": 0.2, "outer_atoms_move_out_from_slab_middle_A": {"Ba": -0.2}}, "structure": {"cell": {"a": 16.849, "b": 8.544, "c": 8.618}, "sites": [["Ba", "4a", 0, 0, 0], ["Ba", "16g", 0.1469, 0.1689, 0.3357], ["As", "8d", 0.198, 0, 0], ["As", "8f", 0, 0.1051, 0.6042]], "relaxed_in": "r²SCAN+rVV10", "starting_structure": "a calculated one from the Open Quantum Materials Database", "slab": {"atoms": 54, "thickness_A": 25.9, "surface_cell": {"a": 8.54, "b": 9.45, "gamma": 116.9}}}, "ground_state": {"method": "r²SCAN+rVV10", "program": "dft", "energy_above_hull_meV_per_atom": 0, "magnetic_order": "none"}, "notes_on_the_results": {"notes": ["The remaining notes are on the crystal's structure and ground state.", "At its size, the gap in r²SCAN+rVV10 is typically 20 to 40% too narrow, by our tests, and can be under half the real one."]}, "run_times": {"this_property": ["The learned potential PET-OMat, first guess at the structure, which DFT may not use (18 atoms): 10 s on 4 vCPUs (AMD EPYC).", "The learned potential PET-OMat, screening and relaxations of candidate slabs, 3 runs (at most 128 atoms): from 35 s (1 face) to 7.5 min (13 faces) on 16 vCPUs, summing to 9.5 min.", "r²SCAN+rVV10 relaxation in a fixed cell, 6 runs (cell with vacuum): from 29 s (36 atoms, 9 k-points, 5 steps) to 4.8 min (108 atoms, 6 k-points, 7 steps) on 16 vCPUs (AMD EPYC), summing to 11 min.", "r²SCAN+rVV10 single point, 13 runs: from 9 s (18 atoms, 4×4×4 k-mesh) to 3.5 min (54 atoms, 42 k-points, cell with vacuum) on 16 vCPUs (AMD EPYC), summing to 12 min.", "r²SCAN+rVV10 single point, 2 runs (36 atoms, 4 k-points, cell with vacuum): 33 to 40 s each on 4 vCPUs (AMD EPYC).", "r²SCAN+rVV10 single point with band energies, 3 runs (cell with vacuum): from 85 s (54 atoms, 16 k-points, bands at 16 k-points) to 5.7 min (108 atoms, 6 k-points, bands at 14 k-points) on 16 vCPUs (AMD EPYC), summing to 9.3 min.", "r²SCAN+rVV10 single point with band energies (18 atoms, 36 k-points, bands at 1 k-point): 25 s on 4 vCPUs (AMD EPYC).", "HSE06 single point with band energies (18 atoms, 36 k-points, bands at 5 k-points): 40 s on 32 vCPUs (AMD EPYC).", "HSE06 single point, 2 runs (36 atoms, 4 k-points, cell with vacuum): 64 to 74 s each on 16 vCPUs (AMD EPYC).", "Together these used 12 vCPU-hours.", "These runs were for 4 cuts of its faces together."]}}